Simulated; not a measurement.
{"formula": "CaNi4Ag", "space_group": "F-43m", "property": "orbital make-up of the electronic states", "method": {"name": "r²SCAN, with Löwdin's projections of the states", "program": "our DFT code", "known_error": "In our tests on 61 crystals, our DFT code and VASP agreed within 0.05 eV on a centre and 1 point on a share nine times in ten, but another choice of orbitals often changes a share by 10 to 60% of itself, and typically moves a centre by 0.1 eV, or by 0.3 for an early metal's d and 0.7 for a metal's p."}, "notes": ["Our DFT code projects the states on free atoms' orbitals, made orthogonal by Löwdin's method, and our own script averages over energy, so counts and shares are approximate.", "A shell's centre is the mean energy of the middle 80% of its filled states, over all its element's atoms, and its marks are the means around their 10% and 90% points. Its count includes its share of the bonds, so a formally empty shell has one too.", "Energies are from the Fermi level, and states are counted down to −12 eV. A shell may have gaps between its marks, so its centre is a mean and needn't be a level. Weight in a distant band can pull a mark far out, and the centre too.", "Densities of states are of both spins, and are converged to about 5%, except beside narrow peaks and in dips. Those at the Fermi level are averaged over about 0.1 eV, so beside a steep edge they take in its tail.", "The rest of the states lies in shells that aren't named, such as most elements' outer s, or in no orbital, as between the atoms. Most metals' empty p shells aren't projected on, so their neighbours' counts and shares take in part of that weight.", "The empty d shell of Ca is projected on for the shares, and not for the counts.", "The d shell of Ca is wide enough to take in part of the neighbours' states, so its weight at the Fermi level can be too high.", "The remaining notes are on the crystal's structure and ground state.", "r²SCAN can give a metal moments that are too large, or that the real one lacks, and can choose the wrong order."], "structure": {"cell": {"a": 6.934}, "sites": [["Ca", "4a", 0, 0, 0], ["Ni", "16e", 0.6246, 0.6246, 0.6246], ["Ag", "4c", 0.25, 0.25, 0.25]], "relaxed_in": "r²SCAN", "starting_structure": "a calculated one from the Alexandria database"}, "values": {"filled_shells": {"Ni 3d": {"electrons_per_atom": 8.9, "centre_eV": -1.61, "lower_mark_eV": -3.2, "upper_mark_eV": -0.5}, "Ag 4d": {"electrons_per_atom": 9.9, "centre_eV": -4.76, "lower_mark_eV": -5.3, "upper_mark_eV": -3.1}}, "states_at_the_fermi_level_per_eV_per_atom": 0.73, "mean_states_per_eV_per_atom_in_ranges_from_the_fermi_level": {"−1.5 to 0 eV": 2.11, "−0.3 to 0 eV": 1.13, "0 to 0.3 eV": 0.67, "0 to 1.5 eV": 0.47}, "shares_at_the_fermi_level_percent": {"Ni 3d": 78, "Ca 3d": 6, "Ag 4d": 1, "the rest": 15}, "states_at_the_fermi_level_per_eV_per_atom_of_its_element": {"Ca 3d": 0.27, "Ni 3d": 0.85, "Ag 4d": 0.038}}, "ground_state": {"method": "r²SCAN", "program": "our DFT code", "energy_above_hull_meV_per_atom": 95, "magnetic_order": "ferromagnetic"}, "notes_on_the_results": {"notes": ["Within 1.5 eV of the Fermi level the density of states, per eV and atom and averaged over about 0.1 eV, is highest (3.73) at −0.95 eV. It stays above half of that from −1.68 to −0.68 eV, which reaches beyond those 1.5 eV. Within 1.5 eV of the Fermi level it is lowest (0.27) at +1.00 eV."]}, "run_times": {"this_property": ["Our DFT code, r²SCAN single point with density of states, 2 runs (6 atoms, 9×9×9 k-mesh, 16×16×16 k-mesh for the density of states, spin-polarised): 67 to 69 s each on 4 vCPUs (AMD EPYC).", "Of these, the runs added for the analysis of the shells (methods run: r²SCAN) used 4.6 vCPU-minutes.", "Of these, the runs added for the analysis of the Fermi level (methods run: r²SCAN) used 4.5 vCPU-minutes.", "A calculation may also rest on runs that weren't added for it."]}}